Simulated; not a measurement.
{"formula": "Ba2FeAs2O6", "space_group": "C2/m", "property": "magnetic ordering temperature, exchange couplings and magnons", "method": {"name": "r²SCAN+U (U = 2.5 eV on Fe) fit to collinear orders' energies, with a classical Monte Carlo", "program": "The DFT code and UppASD 6.0.2", "known_error": "On oxides and fluorides with a U it was mostly too low, and came within a quarter of the measured ordering temperature for 7 of 9 in our first test but only 1 of 11 in a second, where it gave 0.1 to 2 times the measured one, and it was far too high for a ferromagnetic iodide."}, "notes": ["These values belong to the calculated collinear order, which may well not be the real one, and another order would have others.", "The couplings are from the energies of collinear orders, with the relaxed crystal held. 10 runs were made, in cells of up to 22 atoms. The k-meshes have 24 points.", "The model leaves out anisotropy, which can hold a collinear order against a small gain.", "The Curie–Weiss temperature is much rougher than an ordering temperature, and can have the wrong sign where couplings compete.", "A coupling's neighbours are the number of such pairs that an atom of its first site has, on average.", "With the same couplings, quantum spins S would have mean-field and Curie–Weiss temperatures (S + 1)/S times as large as these classical ones.", "With a U the couplings and magnons may still be too strong. Classical spins order too low, which can hide that in the temperature.", "The remaining notes are on the crystal's structure and ground state.", "In our tests on oxides, the gap in r²SCAN with a U missed measured ones by 0.5 eV on average, and was about as often too wide as too narrow.", "r²SCAN+U can choose the wrong magnetic order, or give one to a crystal that really has none."], "caution": "Some of these results are doubtful; see the notes after them.", "structure": {"cell": {"a": 9.81, "b": 5.851, "c": 6.961, "beta": 92.38}, "sites": [["Ba", "4i", 0.3293, 0, 0.8286], ["Fe", "2a", 0, 0, 0], ["As", "4i", 0.3354, 0, 0.299], ["O", "4i", 0.1759, 0, 0.1693], ["O", "8j", 0.0888, 0.2728, 0.823]], "relaxed_in": "r²SCAN+U (U = 2.5 eV on Fe)", "starting_structure": "a calculated one from the Alexandria database"}, "values": {"curie_temperature_K": null, "mean_field_temperature_K": null, "curie_weiss_temperature_K": 2.1, "model_keeps_the_order": false, "magnon_bandwidth_meV": null, "mean_spins_with_what_they_induce_μB": {"Fe": 4.0}, "chief_couplings": [{"pair": "Fe–Fe", "distance_Å": 5.71, "neighbours": 4, "J_meV": 0.02}, {"pair": "Fe–Fe", "distance_Å": 5.85, "neighbours": 2, "J_meV": 0.36}, {"pair": "Fe–Fe", "distance_Å": 6.96, "neighbours": 2, "J_meV": -0.03}, {"pair": "Fe–Fe", "distance_Å": 8.84, "neighbours": 4, "J_meV": -0.01}, {"pair": "Fe–Fe", "distance_Å": 9.09, "neighbours": 4, "J_meV": -0.04}]}, "ground_state": {"method": "r²SCAN+U", "program": "dft", "energy_above_hull_meV_per_atom": 111, "magnetic_order": "ferromagnetic", "kind_of_order_is_decided_in_this_method": false}, "notes_on_the_results": {"notes": ["They are fitted to E = −Σ J e·e over pairs of unit vectors, so a positive J favours parallel spins. There are 5 couplings, out to 9.1 Å, which take in those of longer bonds. They have as many terms as there are energies, so nothing tests the fit. One of the orders lies 0.24 meV per spin below the calculated order.", "All of one atom's couplings add up to: Fe +0.55 meV.", "Cooled in UppASD, the model ends in another collinear order, 0.24 meV per spin below this order. That gain is 47.0% of the cooled state's energy. In that state the Fe–Fe pairs at 6.96 Å that are parallel in this order have a mean cosine of −1.00, and the Fe–Fe pairs at 9.09 Å that are parallel in this order have a mean cosine of −1.00.", "In a classical Monte Carlo (UppASD) the cooled state orders at 2.5 K, against 4.0 K in mean field. Since that state isn't the collinear order that was calculated, neither of its temperatures is given as a value.", "The remaining notes are on the crystal's structure and ground state.", "The magnetic order is undecided, since the lowest states are too close to rank with confidence."]}, "run_times": {"this_property": ["r²SCAN+U single point, 6 runs (22 atoms, 24 k-points, spin-polarised): 16 to 36 s each on 4 vCPUs (AMD EPYC), summing to 2.5 min.", "r²SCAN+U single point, 4 runs (22 atoms, 24 k-points, spin-polarised): 11 to 19 s each on 16 vCPUs (AMD EPYC), summing to 55 s.", "UppASD, classical Heisenberg Monte Carlo temperature scan with the model's ground state (1 spin and 8 couplings per cell, supercells of some thousands of spins): 26 s on 16 vCPUs (AMD EPYC).", "Together these used 32 vCPU-minutes."]}}